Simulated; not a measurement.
{"formula": "CsVF5", "space_group": "C2/c", "property": "magnetic ground state among collinear orders", "method": {"name": "r²SCAN+U (U = 1 eV on V)", "program": "dft", "known_error": "On oxides and halides with a U in our tests, it told rightly whether a magnet has a net moment or is an antiferromagnet in 158 of 184, missed measured ordered moments by 0.3 μB on average, and gave an order to 10 of 11 that really have none. Its competing phases and elements may have used any of our builds. Put on one zero, their energies agreed within 0.13 meV per atom in nine of ten, but about one magnetic run in fifty ended in another state."}, "notes": ["The moments are spins alone, and a site's is that within a sphere whose radius is about 0.4 of its atom's shortest bond.", "In our tests on five chlorides and bromides, the gap in r²SCAN with a U was up to 1.5 eV too narrow. We have tested no fluoride, whose gap may be several eV too narrow.", "A U can give moments to a compound with one d electron that really has none, as it does the metal SrVO₃, and VO₂, whose ions really pair.", "With a U, an order of the d orbitals can distort a crystal far more than it really does."], "caution": "Some of these results are doubtful; see the notes after them.", "structure": {"cell": {"a": 11.329, "b": 8.21, "c": 7.691, "beta": 132.75}, "sites": [["Cs", "4e", 0, 0.471, 0.25], ["V", "4a", 0, 0, 0], ["F", "4e", 0, 0.0434, 0.25], ["F", "8f", 0.005, 0.2173, 0.5434], ["F", "8f", 0.2178, 0.0023, 0.7181]], "relaxed_in": "r²SCAN+U (U = 1 eV on V)", "starting_structure": "a calculated one from the Alexandria database"}, "values": {"magnetic_order": "ferromagnetic", "kind_of_order_is_decided_in_this_method": false, "net_moment_μB_per_formula_unit": 1.0, "magnetisation_T": 0.089, "site_moments_μB": {"V": 0.78}, "list_of_orders": [{"order": "parallel spins", "energy_meV_per_magnetic_atom": 0}, {"order": "spins opposed in none of the V–V pairs at 3.85 Å and all at 5.84 Å", "energy_meV_per_magnetic_atom": 0.0}, {"order": "spins opposed in none of the V–V pairs at 3.85 Å and half at 5.84 Å", "energy_meV_per_magnetic_atom": 0.0}, {"order": "spins opposed in half of the V–V pairs at 3.85 Å and half at 5.84 Å", "energy_meV_per_magnetic_atom": 2.0}, {"order": "spins opposed in all of the V–V pairs at 3.85 Å and all at 5.84 Å", "energy_meV_per_magnetic_atom": 4.1}]}, "ground_state": {"method": "r²SCAN+U", "program": "dft", "energy_above_hull_meV_per_atom": 47}, "notes_on_the_results": {"notes": ["By their coarse meshes of k-points, the list's energies can be several meV off.", "The crystal's structure is within 0.1 Å of space group Imma.", "The crystal's relaxation began in space group Imma with 14 atoms in the primitive cell, and didn't keep that symmetry.", "The crystal lies 47 meV per atom above another structure of this formula, one built by analogy with a form of RbCrF₅, in space group Pmc2_1.", "The magnetic order is undecided, since the lowest states are too close to rank with confidence. One of them has opposed spins and no net moment, and the values are for another. The pairs that F bridges at over 140° are V–F–V at 3.85 Å (159°).", "This is the lowest state found from eight collinear starts. The list's distances and energies, per V, are from rougher runs with fewer k-points, on the structure relaxed from parallel spins. With the full k-points, and relaxed only where that promised a gain, the best other state lies within 0.1 meV per V of it. The list leaves out further states, from +4.1 up.", "The electrons with a U may settle in several states, and this is the lowest that a search found in this cell. The orbitals with a U have less symmetry than the starting structure, and the atoms were free to follow. A run that starts from free atoms' orbitals, with high parallel spins, ends instead in another insulating state. That lies 6 meV per atom above the lowest state that a search of the orbitals finds, with both on a starting guess that a learned potential had relaxed and DFT hadn't."]}}